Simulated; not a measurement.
{"formula": "NH4Cu(HSeO3)2Cl", "space_group": "Pnma", "property": "electric field gradients and quadrupole couplings", "method": {"name": "r²SCAN+U (U = 3 eV on Cu)", "program": "dft", "known_error": "In our tests on 74 crystals, none a known magnet or with a U, 83 quadrupole couplings lay typically 10% from the measured ones, but small ones can be far off, and in four salts with nearly degenerate d orbitals Fe's Mössbauer splittings were mostly 1.6 to 3 times too large."}, "notes": ["The gradients are for atoms at rest. Vzz is the tensor's principal value of largest size. A coupling is the size of eQVzz/h, for the isotope's tabulated quadrupole moment Q (Stone, IAEA, INDC(NDS)-0833, 2021). A site's number counts its element's sites in the structure's order.", "The gradients are those of the magnetic state, whose order, uneven filling of the orbitals or slight distortion can give a site a gradient or an asymmetry that the structure's symmetry forbids. Where it makes a site's atoms differ, the largest is given. An NQR line leaves out the hyperfine field of that order, which would split it.", "Our tests had no ²H, and no ¹⁴N in a molecule. Where water or a CH₃, NH₃ or NH₄ group turns, a measured coupling is an average, and can be far smaller.", "The remaining notes are on the crystal's structure and ground state.", "In our tests on ten oxides and oxychlorides of divalent Cu, the gap in r²SCAN with a U missed measured ones by 0.4 eV on average, and was from 1.0 too narrow to 0.4 too wide.", "r²SCAN+U can choose the wrong magnetic order, or give one to a crystal that really has none."], "caution": "Some of these results are doubtful; see the notes after them.", "structure": {"cell": {"a": 8.967, "b": 12.081, "c": 7.277}, "sites": [["N", "4c", 0.1747, 0.25, 0.3501], ["H", "4c", 0.0795, 0.25, 0.428], ["H", "4c", 0.1424, 0.25, 0.2133], ["H", "8d", 0.0548, 0.5752, 0.6079], ["H", "8d", 0.2357, 0.1799, 0.3775], ["Cu", "4a", 0, 0, 0], ["Se", "8d", 0.192, 0.5763, 0.3407], ["Cl", "4c", 0.0235, 0.25, 0.952], ["O", "8d", 0.045, 0.5005, 0.2619], ["O", "8d", 0.1089, 0.634, 0.536], ["O", "8d", 0.209, 0.5276, 0.9399]], "relaxed_in": "r²SCAN+U (U = 3 eV on Cu)", "starting_structure": "a calculated one from the Materials Project"}, "values": {"sites": {"N": {"Vzz_1e21_V_per_m2": 0.43, "asymmetry": 0.95, "isotope": "14N", "quadrupole_coupling_size_MHz": 0.21, "highest_NQR_line_MHz": 0.208}, "H1": {"Vzz_1e21_V_per_m2": 3.08, "asymmetry": 0.0, "isotope": "2H", "quadrupole_coupling_size_MHz": 0.213, "highest_NQR_line_MHz": 0.16}, "H2": {"Vzz_1e21_V_per_m2": 2.69, "asymmetry": 0.01, "isotope": "2H", "quadrupole_coupling_size_MHz": 0.186, "highest_NQR_line_MHz": 0.14}, "H3": {"Vzz_1e21_V_per_m2": 2.6, "asymmetry": 0.14, "isotope": "2H", "quadrupole_coupling_size_MHz": 0.18, "highest_NQR_line_MHz": 0.141}, "H4": {"Vzz_1e21_V_per_m2": 2.92, "asymmetry": 0.01, "isotope": "2H", "quadrupole_coupling_size_MHz": 0.202, "highest_NQR_line_MHz": 0.152}, "Cu": {"Vzz_1e21_V_per_m2": -13.5, "asymmetry": 0.02, "Vzz_axis": "at 87° to its shortest bond (to O)", "isotope": "63Cu", "quadrupole_coupling_size_MHz": 72.0, "highest_NQR_line_MHz": 36.0}, "Se": {"Vzz_1e21_V_per_m2": -38.3, "asymmetry": 0.24}, "Cl": {"Vzz_1e21_V_per_m2": -2.8, "asymmetry": 0.75, "isotope": "35Cl", "quadrupole_coupling_size_MHz": 5.54, "highest_NQR_line_MHz": 3.02}, "O1": {"Vzz_1e21_V_per_m2": 14.0, "asymmetry": 0.5, "isotope": "17O", "quadrupole_coupling_size_MHz": 8.66, "highest_NQR_line_MHz": 2.49}, "O2": {"Vzz_1e21_V_per_m2": 13.7, "asymmetry": 0.86, "isotope": "17O", "quadrupole_coupling_size_MHz": 8.46, "highest_NQR_line_MHz": 2.29}, "O3": {"Vzz_1e21_V_per_m2": 13.9, "asymmetry": 0.44, "isotope": "17O", "quadrupole_coupling_size_MHz": 8.59, "highest_NQR_line_MHz": 2.49}}}, "ground_state": {"method": "r²SCAN+U", "program": "dft", "energy_above_hull_meV_per_atom": 45, "magnetic_order": "antiferromagnetic"}, "notes_on_the_results": {"notes": ["Among the atoms of Cu, Vzz lies along 4 different directions.", "By Löwdin's projections, Cu's d orbitals hold 9.25 electrons, and dxy + dx²−y² − (dxz + dyz)/2 − dz² is −0.67, with z along the axis of Vzz. These counts move charge from anions to cations, so they compare only between sites with like neighbours, and to about 0.03 electron. A positive imbalance makes Vzz more positive, but uneven p orbitals, which aren't counted, often outweigh it.", "Where the asymmetry is near 1, Vzz's sign and axis say little.", "The remaining notes are on the crystal's structure and ground state.", "The electrons with a U may settle in several states, and this is the lowest that a search found in this cell."]}, "run_times": {"this_property": ["r²SCAN+U single point with electric field gradients (68 atoms, 48 k-points, spin-polarised): 2.0 min on 16 vCPUs (Intel Xeon).", "r²SCAN+U single point (68 atoms, 48 k-points, spin-polarised): 2.3 min on 16 vCPUs (AMD EPYC).", "Together these used 69 vCPU-minutes."]}}